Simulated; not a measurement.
{"formula": "Sr2Mg17", "space_group": "P6_3/mmc", "property": "optical response and colour of a metal", "method": {"name": "r²SCAN", "program": "dft", "known_error": "In our tests on 21 metals, its reflectance near 633 nm missed the measured one by 4 percentage points in the median, but by 19 to 28 in copper, TiN and AuAl₂, and in an earlier test by 38 in VN."}, "notes": ["The spectrum is that of independent particles, without local fields or spin–orbit coupling. The free electrons' damping isn't calculated, but taken as 0.1 eV. The transitions between bands are smeared by 0.1 eV, and their lifetimes, which would smooth peaks and dips, are left out.", "A reflectance is a flat surface's at normal incidence, and the colour is that of its mirror reflection in daylight. They and ε are means over polarisations. The film is free-standing and has that mean ε, and the sunlight is AM1.5G. The sphere is far smaller than the wavelength, and a value for a range is a mean over photon energy.", "The lowest plasmon is taken as the first energy at which ε₁ rises through zero with an ε₂ under 2, or under 5 if that zero is sharp. The strongest peak of energy loss can lie far higher. Over 8 eV ε₁ often grazes zero, so the plasmon can be many eV wide, and another zero could have counted. Its energy hasn't been tested against measurement."], "values": {"unscreened_plasma_energy_of_free_electrons_eV": 3.64, "least_unscreened_plasma_energy_over_polarisations_eV": 3.51, "polarisation_of_plasmon_and_onset": "none, as they are those of the mean ε", "lowest_plasmon_eV": 10.37, "interband_onset_eV": null, "reflectance_percent": {"450 nm": 84, "550 nm": 82, "633 nm": 82, "650 nm": 82}, "permittivity_at_633_nm": {"ε1": -24, "ε2": 15}, "interband_ε2": {"0.5 eV": 111, "0.75 eV": 53, "1 eV": 44, "1.25 eV": 50, "1.5 eV": 35, "2 eV": 14, "3 eV": 3.7, "5 eV": 0.86}, "plasmonic_quality_−ε1/ε2_at_633_nm": 1.6, "colour_CIELAB": {"L*": 93, "a*": 0, "b*": -1, "C*": 1}, "sunlight_absorbed_by_an_opaque_piece_percent": 19, "daylight_through_a_10_nm_film_percent": 24, "width_of_hyperbolic_range_eV": 0.0, "absorption_of_a_small_sphere_in_water_um2_per_um3": {"400 to 700 nm": 9.7, "700 to 1350 nm": 2.6}, "mean_interband_ε2_from_800_to_2500_nm": 52}, "structure": {"cell": {"a": 10.482, "c": 10.283}, "sites": [["Sr", "2b", 0, 0, 0.25], ["Sr", "2c", "1/3", "2/3", 0.25], ["Mg", "4f", "1/3", "2/3", 0.6026], ["Mg", "6g", 0.5, 0, 0], ["Mg", "12j", 0.3683, 0.0389, 0.25], ["Mg", "12k", 0.1656, 0.3312, 0.0201]], "relaxed_in": "r²SCAN", "starting_structure": "a measured one from the Crystallography Open Database"}, "ground_state": {"method": "r²SCAN", "program": "dft", "energy_above_hull_meV_per_atom": 0, "magnetic_order": "none"}, "notes_on_the_results": {"notes": ["The free electrons' plasma energy is 3.64 eV (3.5 across c and 3.9 along c). With the transitions between bands, the lowest plasmon lies at 10.37 eV, where the mean ε₁ rises through zero and ε₂, with the free electrons' part, is 0.08.", "The mean ε₂ of the transitions between bands is already over 1 at 0.3 eV, the lowest energy that is looked at, so no onset is given. But it falls under 1 higher up. Counting only energies below 5 eV, it stays there longest from 4.78 eV, and that stretch lasts up to 20 eV, as far as is looked. A clear window, in which it stays under 1 just above the plasmon, is looked for only where the plasmon lies under 5 eV.", "The absorption of a small sphere of it in water has no strong, clear peak between 0.5 and 5 eV, but rises to 597 μm² per μm³ by 5 eV. The sphere's plasmon needs ε₁ near −3.5 and a small ε₂."]}, "run_times": {"this_property": ["r²SCAN single point with independent-particle optics (38 atoms, 5×5×5 k-mesh, 288 empty bands): 62 min on 16 vCPUs (AMD EPYC)."]}}